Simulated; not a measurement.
{"material": "amorphous SiO₂/largely crystalline HfO₂ with an oxide layer of 75% Mg and 25% W", "family": "dipole layers between amorphous silica and largely crystalline hafnia", "design": {"dopant": "Mg", "codopant": "W", "share": 25}, "added_cations_1e14_per_cm2": {"Mg": 5.44, "W": 1.81}, "method": "Learned potentials made this structure. NEP89 quenched the two films, and PET-MAD relaxed them, and then, with every mass set to 25 u, melted the middle of the stack at 5000 K, held it at 3200 K for 4.5 ps, cooled it to 1400 K in 9 ps and then to 100 K, and relaxed it. r²SCAN at 500 eV (PAW, Γ point, dipole correction) then relaxed it for up to 12 steps, towards 0.12 eV/Å. Atoms tagged 0 stayed where the potentials put them, and those tagged 2 moved as one body. The undoped stacks' and crystalline oxides' values were calculated beforehand in the DFT code, with the same PAW files. A threshold shift is the vacuum step of a blank, which is the same stack with a layer of HfO₂, less this stack's.", "check_against_measurements": "This method missed its check: for six elements, differences between mean shifts were 0.32 V off, where 0.25 was allowed and predicting no change gives 0.44. That supports a large change's direction, and not its size. The other quantities are unchecked. No measured shift was compared for W.", "limits": "There is no silicon channel, gate metal or fixed charge, and the layer was put at the interface by hand. The potentials have no explicit long-range electrostatics. PET-MAD's energies favour large dipoles more than r²SCAN's do, so it probably exaggerates differences between layers. The slab's free faces can set its gap. The melt's height is fixed by an assumed volume for each oxide, which the added thickness mostly repeats.", "note": "This is one small glass. Its step scatters from glass to glass by 0.6 to 1.2 V, depending on the layer, so only the mean of many is a prediction. A state's shares are as the DFT code divides it among the atoms, and another division would give other shares.", "zero_of_the_shifts": "The blank only adds HfO₂ to HfO₂, which should shift nothing, yet its vacuum step lies 0.26 ± 0.05 V from that of the stack with no layer, for an unknown cause. So the zero of these shifts is unsure by about that much, and those from the blank were mostly more negative than the measured ones. This layer's mean shift is negative from the blank and positive from the stack with no layer, so the calculation doesn't show which way it moves a threshold.", "threshold_shift_of_all_cells_V": {"mean": -0.252, "standard_error": 0.067, "cells": 127, "mean_from_the_stack_with_no_layer": 0.016}, "r2SCAN": {"vacuum_step_hafnia_less_silica_eV": -1.677, "slab_gap_eV": 2.539, "highest_filled_state_shares": {"O": 0.94, "Si": 0.04, "Hf": 0.0, "Mg": 0.01, "W": 0.0}, "lowest_empty_state_shares": {"O": 0.37, "Si": 0.01, "Hf": 0.03, "Mg": 0.01, "W": 0.57}, "threshold_shift_V": 0.033, "largest_force_left_eV_per_angstrom": 0.112, "dopants": {"Mg": {"effective_coordination_number": 3.83, "oxygen_bond_angstrom": 2.008, "share_of_its_oxygens_on_Si": 0.79, "share_of_its_oxygens_on_Hf": 0.26}, "W": {"effective_coordination_number": 4.21, "oxygen_bond_angstrom": 1.812, "share_of_its_oxygens_on_Si": 0.22, "share_of_its_oxygens_on_Hf": 0.56}}, "Si_O_Si_bridges": 40, "oxygens_on_one_Si": 16, "O_O_bonds": 0}, "structure_from_the_learned_potentials": {"cell_angstrom": [10.5, 10.5, 29.0], "elements": "O O O O O O Si Si Si O O O Si O Si Si Si Si O O O O O Si O O O Si O O Si O O O Si O O O Si O O Si O O O O O Si Si O Si O O O O O Si O O Si O Si O Si Si Si O O Si O O O O Hf Hf O Hf Hf O O Hf O O O Hf O O O O O O O Hf O Hf O O O O O Hf Hf O O O Hf Hf Hf O Hf O Hf O O O Hf O Hf O O O O O Hf O O O O O Hf O O Hf O Hf O O O Hf O O Hf Hf O Mg O Mg Mg Mg Mg O O O O O O Mg O O W O W O O", "tags": "11001100000011010001100001110101101101101100000100001011100001010101011112222112122221212122212121222122211211112112121221211112221211111111221211111111111111111111", "positions_angstrom": [[5.363, 3.738, 14.082], [0.138, 2.59, 12.993], [2.245, 6.961, 6.095], [9.739, 0.756, 5.308], [1.051, 1.236, 11.076], [6.584, 0.045, 10.597], [4.377, 3.445, 6.876], [8.325, 4.834, 6.657], [2.793, 5.748, 7.024], [3.972, 4.904, 6.244], [1.731, 2.239, 8.947], [9.006, 8.667, 5.636], [3.646, 9.333, 11.285], [4.737, 9.283, 12.47], [6.05, 4.673, 8.885], [8.528, 0.15, 13.199], [5.438, 9.182, 6.713], [8.047, 7.608, 6.433], [8.058, 1.578, 7.079], [1.639, 3.72, 11.071], [3.784, 7.969, 10.446], [2.16, 9.079, 7.846], [0.265, 2.458, 6.885], [9.608, 6.411, 8.668], [4.755, 3.789, 8.437], [7.09, 3.91, 9.93], [3.466, 5.439, 10.886], [0.685, 10.182, 11.398], [3.973, 8.956, 6.038], [10.005, 4.706, 14.421], [6.451, 1.424, 6.957], [7.949, 1.573, 12.685], [7.91, 4.543, 12.251], [10.213, 9.863, 7.516], [8.475, 4.456, 10.741], [9.569, 3.246, 10.633], [1.187, 9.284, 5.438], [5.567, 6.057, 9.574], [2.369, 4.894, 11.962], [9.506, 5.06, 7.77], [9.13, 5.852, 10.144], [8.861, 4.827, 15.498], [5.422, 9.258, 8.356], [1.712, 4.614, 7.495], [3.032, 2.526, 6.763], [6.487, 8.022, 6.306], [5.645, 2.652, 6.245], [4.005, 6.513, 9.806], [9.346, 2.083, 6.219], [3.34, 6.514, 8.336], [2.411, 8.58, 6.31], [6.914, 4.845, 7.504], [8.956, 1.81, 19.653], [8.411, 7.38, 8.042], [0.425, 9.419, 9.993], [9.896, 10.13, 12.405], [0.399, 2.717, 11.462], [0.404, 7.352, 8.439], [8.251, 6.157, 5.72], [1.647, 2.975, 7.518], [6.047, 0.08, 6.153], [5.895, 8.895, 13.56], [5.942, 1.275, 8.49], [4.256, 2.852, 13.227], [10.173, 9.781, 5.895], [5.555, 10.473, 9.421], [8.738, 3.546, 5.735], [4.003, 0.063, 10.185], [0.667, 8.96, 8.46], [3.061, 3.954, 13.133], [2.156, 9.604, 11.897], [1.579, 5.96, 12.789], [5.594, 7.164, 19.961], [2.092, 4.553, 22.159], [9.089, 4.547, 22.165], [0.34, 0.412, 21.867], [0.346, 7.136, 23.26], [7.323, 8.241, 19.519], [5.75, 9.695, 19.78], [7.343, 5.662, 21.88], [3.874, 0.156, 15.652], [7.343, 0.413, 21.874], [5.595, 5.993, 23.691], [0.325, 3.133, 21.676], [3.842, 1.884, 23.26], [4.227, 9.763, 17.648], [2.09, 0.744, 23.677], [2.148, 9.629, 15.48], [5.589, 3.181, 23.645], [3.565, 6.749, 18.42], [2.1, 8.436, 23.623], [3.859, 8.386, 21.672], [0.336, 1.885, 23.259], [0.402, 4.013, 18.133], [3.85, 7.138, 23.26], [7.377, 9.495, 13.22], [9.096, 8.434, 23.637], [10.15, 8.353, 14.818], [2.096, 5.997, 23.683], [2.084, 3.183, 23.626], [5.596, 9.798, 22.156], [0.183, 8.373, 19.563], [9.092, 0.738, 23.685], [3.845, 0.413, 21.865], [5.6, 8.435, 23.635], [7.363, 3.071, 19.557], [5.816, 0.544, 18.116], [5.595, 4.548, 22.168], [9.341, 5.794, 16.675], [3.684, 2.854, 19.686], [2.106, 9.117, 19.918], [5.551, 5.702, 18.513], [5.587, 0.738, 23.683], [7.488, 10.356, 17.131], [0.767, 6.546, 18.827], [7.339, 1.884, 23.267], [5.52, 1.848, 19.581], [9.091, 9.798, 22.158], [3.972, 4.06, 18.084], [9.098, 5.991, 23.689], [3.85, 3.134, 21.679], [7.172, 2.191, 17.632], [3.847, 5.66, 21.875], [2.133, 5.25, 17.992], [9.977, 1.334, 17.268], [5.558, 4.336, 20.087], [7.425, 4.775, 18.404], [9.083, 3.182, 23.643], [7.338, 3.131, 21.682], [2.094, 9.802, 22.152], [9.034, 9.503, 19.996], [0.342, 5.659, 21.874], [3.971, 8.464, 19.384], [2.06, 1.752, 19.468], [0.229, 2.633, 19.613], [9.175, 4.212, 20.131], [2.251, 4.389, 19.982], [0.177, 8.918, 17.554], [9.429, 5.477, 18.584], [8.954, 7.065, 19.672], [0.34, 8.384, 21.674], [7.348, 7.138, 23.267], [4.367, 3.718, 16.027], [7.349, 8.383, 21.677], [6.505, 5.374, 13.383], [4.631, 1.698, 16.795], [6.51, 6.873, 15.835], [8.937, 3.198, 13.472], [2.951, 1.942, 10.346], [1.35, 5.193, 14.575], [6.738, 7.401, 17.746], [5.273, 5.42, 16.453], [2.518, 4.354, 16.032], [4.666, 2.334, 11.756], [5.345, 9.64, 14.929], [7.512, 5.465, 14.971], [6.592, 1.827, 11.317], [5.988, 7.315, 13.885], [3.782, 1.722, 14.328], [8.475, 1.349, 16.458], [8.513, 3.119, 15.63], [0.886, 8.392, 15.986], [8.837, 0.516, 14.816], [1.558, 6.727, 16.128]]}, "structure_after_r2SCAN": {"cell_angstrom": [10.5, 10.5, 29.0], "elements": "O O O O O O Si Si Si O O O Si O Si Si Si Si O O O O O Si O O O Si O O Si O O O Si O O O Si O O Si O O O O O Si Si O Si O O O O O Si O O Si O Si O Si Si Si O O Si O O O O Hf Hf O Hf Hf O O Hf O O O Hf O O O O O O O Hf O Hf O O O O O Hf Hf O O O Hf Hf Hf O Hf O Hf O O O Hf O Hf O O O O O Hf O O O O O Hf O O Hf O Hf O O O Hf O O Hf Hf O Mg O Mg Mg Mg Mg O O O O O O Mg O O W O W O O", "tags": "11001100000011010001100001110101101101101100000100001011100001010101011112222112122221212122212121222122211211112112121221211112221211111111221211111111111111111111", "positions_angstrom": [[5.467, 4.005, 13.961], [0.145, 2.566, 12.963], [2.245, 6.961, 6.095], [9.739, 0.756, 5.308], [1.171, 1.282, 11.087], [6.62, 0.058, 10.583], [4.377, 3.445, 6.876], [8.325, 4.834, 6.657], [2.793, 5.748, 7.024], [3.972, 4.904, 6.244], [1.731, 2.239, 8.947], [9.006, 8.667, 5.636], [3.695, 9.354, 11.291], [4.784, 9.372, 12.478], [6.05, 4.673, 8.885], [8.615, 0.308, 13.151], [5.438, 9.182, 6.713], [8.047, 7.608, 6.433], [8.058, 1.578, 7.079], [1.614, 3.82, 11.064], [3.869, 7.978, 10.47], [2.16, 9.079, 7.846], [0.265, 2.458, 6.885], [9.608, 6.411, 8.668], [4.755, 3.789, 8.437], [7.106, 3.913, 9.926], [3.534, 5.415, 10.808], [0.756, 10.233, 11.375], [3.973, 8.956, 6.038], [10.282, 4.849, 14.281], [6.451, 1.424, 6.957], [7.984, 1.705, 12.637], [7.982, 4.622, 12.216], [10.213, 9.863, 7.516], [8.508, 4.463, 10.708], [9.591, 3.243, 10.604], [1.187, 9.284, 5.438], [5.61, 6.085, 9.536], [2.417, 4.98, 11.907], [9.506, 5.06, 7.77], [9.153, 5.863, 10.138], [9.158, 5.033, 15.368], [5.422, 9.258, 8.356], [1.712, 4.614, 7.495], [3.032, 2.526, 6.763], [6.487, 8.022, 6.306], [5.645, 2.652, 6.245], [4.05, 6.538, 9.781], [9.346, 2.083, 6.219], [3.34, 6.514, 8.336], [2.411, 8.58, 6.31], [6.914, 4.845, 7.504], [9.367, 2.255, 19.523], [8.411, 7.38, 8.042], [0.463, 9.468, 9.98], [9.947, 10.241, 12.349], [0.44, 2.742, 11.442], [0.404, 7.352, 8.439], [8.251, 6.157, 5.72], [1.647, 2.975, 7.518], [6.047, 0.08, 6.153], [5.999, 9.063, 13.527], [5.942, 1.275, 8.49], [4.367, 3.038, 13.171], [10.173, 9.781, 5.895], [5.577, 10.473, 9.42], [8.738, 3.546, 5.735], [4.036, 0.082, 10.186], [0.667, 8.96, 8.46], [3.098, 4.042, 13.08], [2.198, 9.604, 11.885], [1.767, 6.16, 12.701], [5.989, 7.578, 19.833], [2.46, 4.972, 22.056], [9.458, 4.966, 22.063], [0.709, 0.831, 21.765], [0.714, 7.556, 23.158], [7.688, 8.695, 19.349], [6.078, 10.102, 19.723], [7.712, 6.081, 21.778], [4.117, 0.431, 15.654], [7.712, 0.832, 21.772], [5.963, 6.412, 23.589], [0.693, 3.553, 21.574], [4.21, 2.303, 23.158], [4.531, 10.113, 17.618], [2.459, 1.163, 23.575], [2.386, 9.945, 15.412], [5.957, 3.6, 23.542], [3.92, 7.123, 18.339], [2.469, 8.856, 23.521], [4.228, 8.805, 21.569], [0.705, 2.304, 23.157], [0.754, 4.415, 18.007], [4.218, 7.558, 23.157], [7.475, 9.648, 13.168], [9.464, 8.853, 23.535], [10.388, 8.632, 14.694], [2.464, 6.416, 23.581], [2.452, 3.602, 23.524], [5.964, 10.218, 22.053], [0.531, 8.76, 19.467], [9.46, 1.158, 23.582], [4.213, 0.832, 21.763], [5.968, 8.854, 23.532], [7.735, 3.449, 19.456], [6.112, 0.93, 18.073], [5.963, 4.967, 22.065], [9.651, 6.05, 16.506], [4.041, 3.25, 19.598], [2.453, 9.5, 19.816], [5.909, 6.095, 18.415], [5.955, 1.158, 23.58], [7.817, 10.612, 17.254], [1.104, 6.936, 18.718], [7.708, 2.304, 23.165], [5.869, 2.254, 19.526], [9.459, 10.217, 22.056], [4.294, 4.447, 18.005], [9.467, 6.41, 23.586], [4.218, 3.553, 21.576], [7.498, 2.492, 17.564], [4.216, 6.08, 21.773], [2.474, 5.642, 17.889], [10.314, 1.558, 17.099], [5.912, 4.752, 19.988], [7.775, 5.109, 18.284], [9.451, 3.601, 23.54], [7.706, 3.551, 21.58], [2.462, 10.222, 22.049], [9.413, 9.916, 19.9], [0.71, 6.078, 21.772], [4.317, 8.834, 19.313], [2.425, 2.152, 19.369], [0.632, 3.09, 19.529], [9.548, 4.656, 20.023], [2.569, 4.771, 19.894], [0.401, 9.216, 17.433], [9.76, 5.877, 18.442], [9.285, 7.48, 19.522], [0.708, 8.803, 21.572], [7.716, 7.558, 23.164], [4.668, 4.049, 15.965], [7.718, 8.802, 21.574], [6.656, 5.579, 13.329], [4.919, 2.035, 16.74], [6.895, 7.114, 15.728], [9.015, 3.332, 13.422], [3.014, 1.999, 10.314], [1.589, 5.472, 14.516], [7.126, 7.726, 17.616], [5.618, 5.726, 16.361], [2.844, 4.721, 15.953], [4.745, 2.468, 11.707], [5.518, 9.854, 14.895], [7.8, 5.649, 14.832], [6.639, 1.878, 11.245], [6.151, 7.492, 13.851], [3.993, 1.917, 14.298], [8.763, 1.572, 16.405], [8.776, 3.331, 15.562], [1.119, 8.703, 15.87], [8.935, 0.688, 14.767], [1.834, 7.056, 16.016]]}, "run_times": ["melt and quench of 2 cells with the learned potential PET-MAD, 64 runs (164 atoms): 1,999 to 5,488 s each on 4 vCPUs (AMD EPYC, Intel Xeon).", "r²SCAN relaxation, 128 runs (164 atoms): 104 to 896 s each on 16 vCPUs (AMD EPYC, Intel Xeon).", "HSE06 single point, 4 runs (164 atoms): 408 to 715 s each on 16 vCPUs (AMD EPYC, Intel Xeon)."]}